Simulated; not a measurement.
{"formula": "AuSn3Sb2", "space_group": "Immm", "property": "Mössbauer parameters", "of": {"nucleus": "197Au"}, "method": {"name": "r²SCAN+rVV10", "program": "dft", "known_error": "Those of linear gold(I) were 11 to 38% too small, and those of square-planar gold(III) up to 1.9 mm/s off, most of all where the measured one is near zero."}, "notes": ["Spin–orbit coupling is left out, which can move the gradients at and beside Au, Sn and Sb. In our tests it moved some heavy elements' by next to nothing, and Bi's in Bi₂Se₃ by over half.", "The line was fitted to shifts from −1.47 to +2.45 mm/s, so one outside that range may be further off."], "structure": {"cell": {"a": 3.305, "b": 5.239, "c": 17.789}, "sites": [["Au", "2a", 0, 0, 0], ["Sn", "2c", 0.5, 0.5, 0], ["Sn", "4i", 0, 0, 0.1541], ["Sb", "4i", 0, 0, 0.3269]], "relaxed_in": "r²SCAN+rVV10", "starting_structure": "a calculated one from the Alexandria database"}, "values": {"sites": {"Au": {"isomer_shift_mm_per_s": null, "quadrupole_splitting_mm_per_s": -1.46, "Vzz_1e21_V_per_m2": -13.4, "asymmetry": 0.41, "Vzz_axis": "along c (towards a neighbouring Sn)"}}}, "ground_state": {"method": "r²SCAN+rVV10", "program": "dft", "energy_above_hull_meV_per_atom": 129, "magnetic_order": "none"}, "notes_on_the_results": {"notes": ["The parameters are for atoms at rest. Velocities are for the γ ray of 77.3 keV. The splitting has the sign of eQVzz, for the ground level's tabulated quadrupole moment Q of +547 mb (Stone, IAEA, INDC(NDS)-0833, 2021).", "At Au the isomer shift comes out as +2.92 mm/s.", "By Löwdin's projections in the DFT code, Au's d orbitals hold 9.67 electrons, and dxy + dx²−y² − (dxz + dyz)/2 − dz² is +0.05, with z along the axis of Vzz. These counts move charge from anions to cations, so they compare only between sites with like neighbours, and to about 0.03 electron. A positive imbalance makes Vzz more positive, but uneven p orbitals, which aren't counted, often outweigh it.", "The isomer shift is against a source in Pt, from the density at the nucleus by a straight line that is fitted to the measured shifts of 12 sites. It misses those by nearly a fifth of their range, so the shift isn't given as a value."]}, "run_times": {"this_property": ["r²SCAN+rVV10 single point with electric field gradients (6 atoms, 3,125 k-points): 2.5 min on 4 vCPUs (Intel Xeon).", "r²SCAN+rVV10 single point with electric field gradients on a coarser k-mesh as a check (6 atoms, 1,280 k-points): 58 s on 4 vCPUs (Intel Xeon).", "r²SCAN+rVV10 single point (6 atoms, 560 k-points): 32 s on 4 vCPUs (Intel Xeon).", "Together these used 16 vCPU-minutes."]}}